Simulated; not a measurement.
{"formula": "Y2Sn3", "space_group": "P4/m", "property": "optical response and colour of a metal", "method": {"name": "r²SCAN", "program": "dft", "known_error": "In our tests on 21 metals, its reflectance near 633 nm missed the measured one by 4 percentage points in the median, but by 19 to 28 in copper, TiN and AuAl₂, and in an earlier test by 38 in VN."}, "notes": ["The spectrum is that of independent particles, without local fields or spin–orbit coupling. The free electrons' damping isn't calculated, but taken as 0.1 eV. The transitions between bands are smeared by 0.1 eV, and their lifetimes, which would smooth peaks and dips, are left out.", "A reflectance is a flat surface's at normal incidence, and the colour is that of its mirror reflection in daylight. They and ε are means over polarisations. The film is free-standing and has that mean ε, and the sunlight is AM1.5G. The sphere is far smaller than the wavelength, and a value for a range is a mean over photon energy.", "The lowest plasmon is taken as the first energy at which ε₁ rises through zero with an ε₂ under 2, or under 5 if that zero is sharp. The strongest peak of energy loss can lie far higher. Over 8 eV ε₁ often grazes zero, so the plasmon can be many eV wide, and another zero could have counted. Its energy hasn't been tested against measurement."], "structure": {"cell": {"a": 7.65, "c": 4.535}, "sites": [["Y", "4j", 0.1933, 0.349, 0], ["Sn", "1a", 0, 0, 0], ["Sn", "1d", 0.5, 0.5, 0.5], ["Sn", "4k", 0.1044, 0.667, 0.5]], "relaxed_in": "r²SCAN", "starting_structure": "a calculated one from the Alexandria database"}, "values": {"unscreened_plasma_energy_of_free_electrons_eV": 3.26, "least_unscreened_plasma_energy_over_polarisations_eV": 2.63, "polarisation_of_plasmon_and_onset": "across c", "lowest_plasmon_eV": 13.97, "interband_onset_eV": null, "reflectance_percent": {"450 nm": 59, "550 nm": 59, "633 nm": 60, "650 nm": 60}, "permittivity_at_633_nm": {"ε1": -4.1, "ε2": 24}, "interband_ε2": {"0.5 eV": 75, "0.75 eV": 43, "1 eV": 40, "1.25 eV": 39, "1.5 eV": 34, "2 eV": 24, "3 eV": 13, "5 eV": 7.4}, "plasmonic_quality_−ε1/ε2_at_633_nm": 0.17, "colour_CIELAB": {"L*": 81, "a*": 0, "b*": 0, "C*": 1}, "sunlight_absorbed_by_an_opaque_piece_percent": 39, "daylight_through_a_10_nm_film_percent": 20, "width_of_hyperbolic_range_eV": 0.0, "absorption_of_a_small_sphere_in_water_um2_per_um3": {"400 to 700 nm": 14, "700 to 1350 nm": 4.1}, "mean_interband_ε2_from_800_to_2500_nm": 43}, "ground_state": {"method": "r²SCAN", "program": "dft", "energy_above_hull_meV_per_atom": 54, "magnetic_order": "none"}, "notes_on_the_results": {"notes": ["The free electrons' plasma energy is 3.26 eV (3.5 across c and 2.6 along c). The plasmon is given for light polarised across c, where the crystal conducts best. That polarisation's ε₁ first rises through zero at 0.76 eV, but with an ε₂ of 51 that is too damped to count as a plasmon. The lowest zero that is sharp, or has little loss, is the plasmon at 13.97 eV.", "For light polarised across c, the ε₂ of the transitions between bands is already over 1 at 0.3 eV, the lowest energy that is looked at, so no onset is given. A clear window, in which it stays under 1 just above the plasmon, is looked for only where the plasmon lies under 5 eV.", "At 633 nm, by axis, ε is −8.0 + 27i across c and 3.7 + 19i along c. Depending on the polarisation, it reflects 64% across c and 50% along c, a contrast of 14 points.", "The absorption of a small sphere of it in water has no strong, clear peak between 0.5 and 5 eV, but rises to 70 μm² per μm³ by 5 eV. The sphere's plasmon needs ε₁ near −3.5 and a small ε₂.", "From 1.34 eV to 2.81 eV, ε₁ is negative for one polarisation and positive for another, and that is the widest of several such stretches. But to count as hyperbolic it has to be larger in size than ε₂ in both, and no such range is 0.05 eV wide. Within that stretch it comes nearest at 1.64 eV, where ε is −11 + 36i across c and 6.7 + 22i along c.", "The remaining notes are on the crystal's structure and ground state.", "Another structure of this formula, one built by analogy with a form of Ce₂Sn₃, in space group P-1, lies 20 meV per atom below the crystal."]}, "run_times": {"this_property": ["r²SCAN single point with independent-particle optics (10 atoms, 216 k-points, 158 bands, k·p interpolation between the k-points): 1.8 min on 4 vCPUs (AMD EPYC)."]}}